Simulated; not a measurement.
{"formula": "YbUPo4", "space_group": "Imm2", "property": "a calculation that gave no result", "of": {"calculation": "a sum over the Fermi surface"}, "method": {"name": "a sum over the Fermi surface, for the crystal as relaxed in r²SCAN+rVV10", "program": "dft"}, "notes": ["The remaining notes are on the crystal's structure and ground state.", "Nearly all the compounds of Po from which the hull is built are copies of like elements' compounds, so a missing competing phase is likelier than usual.", "r²SCAN binds trivalent Yb too weakly, by about 0.6 eV for each Yb atom beyond its usual error, and divalent YbCl₂ by 0.4, in our tests against measurement. It also puts Yb's filled 4f levels too high, which narrows the gap of a compound of divalent Yb or closes it.", "A partly filled 5f shell has several states in r²SCAN, and a calculation can end in one that is up to 0.1 eV per atom above the lowest, with another gap and another ranking of the magnetic orders. In our tests, r²SCAN's volumes for metals with moments on uranium ran from 4% too small to 7% too large.", "Spin–orbit coupling, which is left out, splits the 5f bands of uranium, and DFT can miss strong correlation in them, so the real states at the Fermi level may be quite different.", "r²SCAN+rVV10 can give a metal moments that are too large, or that the real one lacks, and can choose the wrong order."], "caution": "The crystal's structure or ground state is in some doubt; see the notes after the results.", "structure": {"cell": {"a": 4.324, "b": 6.333, "c": 14.592}, "sites": [["Yb", "2a", 0, 0, 0], ["U", "2a", 0, 0, 0.2814], ["Po", "2b", 0, 0.5, 0.3446], ["Po", "2b", 0, 0.5, 0.9397], ["Po", "4d", 0, 0.2539, 0.6468]], "relaxed_in": "r²SCAN+rVV10", "starting_structure": "a guess, made by putting other elements into another crystal's structure, with its cell estimated from like compounds, by learned potentials and a fit to DFT's volumes"}, "ground_state": {"method": "r²SCAN+rVV10", "program": "dft", "energy_above_hull_meV_per_atom": 39, "magnetic_order": "antiferromagnetic", "kind_of_order_is_decided_in_this_method": false}, "notes_on_the_results": {"notes": ["The electrons settled in another state when the bands were calculated.", "The remaining notes are on the crystal's structure and ground state.", "Two compounds that might be among its lowest competing phases, U₁₁Po₂₀ (structure by analogy, space group P4, with 31 atoms in its primitive cell) and U₃Po₅ (structure by analogy, space group Pnma, with 32 atoms in its primitive cell), went uncalculated, so the energy above the hull may be too low.", "The ground state's moments on uranium are the spins alone, without the orbital moments that spin–orbit coupling brings. The real moments on uranium, and their order, may be quite different, and in many such metals they vanish.", "The magnetic order is undecided, since the lowest states are too close to rank with confidence."]}, "run_times": {"this_calculation": ["r²SCAN+rVV10 single point with band energies, 7 runs (12 atoms, 288 k-points, spin-polarised): from 5.7 min (bands at 64 k-points) to 26 min (bands at 320 k-points) on 16 vCPUs, summing to 93 min.", "r²SCAN+rVV10 single point with band energies, 2 runs (12 atoms, 288 k-points, bands at 320 k-points, spin-polarised): 13 to 15 min each on 32 vCPUs (Intel Xeon).", "BoltzTraP2, band interpolation and Boltzmann transport, 2 runs (12 atoms, 20 bands): 6 s (165 irreducible k-points) and 7 s (64 irreducible k-points) on 4 vCPUs (Intel Xeon).", "Together these used 40 vCPU-hours."]}}